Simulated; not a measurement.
{"formula": "CsPt2S3", "space_group": "R-3m", "property": "refractive index and optical absorption", "method": {"name": "r²SCAN+rVV10 by independent particles, moved to HSE06's gap, without excitons, local fields, phonons or spin–orbit coupling", "program": "dft", "known_error": "In our tests on 54 crystals with direct gaps over 1.2 eV, it missed the refractive index measured below the gap by 3% on average, while Abbe numbers were about a quarter too high, and absorption near the edge was often only half the measured."}, "notes": ["If p, d or f levels of Pt form a band edge, spin–orbit coupling mixes them, which can brighten a weak or forbidden transition, though not one that parity forbids.", "The onsets share the error of HSE06's gap. In our tests on nine compounds of Pd, Pt or Ir without moments, none an oxide, fluoride or chloride, HSE06 missed the measured gap by 0.3 eV on average, either way.", "Coordinates of k are in the reciprocal axes of the conventional cell.", "The remaining notes are on the crystal's structure and ground state.", "The gap in r²SCAN+rVV10 is typically 20 to 30% too narrow, by our tests.", "With spin–orbit coupling a gap in r²SCAN+rVV10 is usually too narrow, so it needn't be nearer the real one than the gap without."], "caution": "Some of these results are doubtful; see the notes after them.", "values": {"refractive_index_at_long_wavelengths": 2.69, "electronic_permittivity": 7.22, "refractive_index_at_589_nm": 3.1, "refractive_index_at_589_nm_by_polarisation": {"across c": 3.34, "along c": 2.55}, "birefringence_at_long_wavelengths": 0.541, "birefringence_at_589_nm": 0.794, "abbe_number": null, "onset_of_direct_absorption_at_1_per_μm_eV": 2.22, "onset_above_band_gap_eV": 0.04, "onset_of_direct_absorption_at_10_per_μm_eV": 2.54, "direct_absorption_at_589_nm_per_μm": 0, "efficiency_of_an_ideal_solar_cell_0.5_μm_thick_by_direct_absorption_percent": 17.5}, "structure": {"cell": {"a": 7.068, "c": 20.989}, "sites": [["Cs", "6c", 0, 0, 0.1944], ["Pt", "3a", 0, 0, 0], ["Pt", "9e", 0.5, 0, 0], ["S", "18h", 0.1627, 0.8373, 0.6104]], "relaxed_in": "r²SCAN+rVV10", "starting_structure": "a calculated one, made by putting other elements into a structure from the Materials Project or the Crystallography Open Database and relaxing it with the learned potential PET-OMat"}, "ground_state": {"method": "r²SCAN+rVV10", "program": "dft", "energy_above_hull_meV_per_atom": 0, "magnetic_order": "none"}, "notes_on_the_results": {"notes": ["Every transition is moved up by 0.75 eV, which makes the least direct gap 2.20 eV, as in HSE06. That is also its band gap, to within 0.02 eV.", "The transition across r²SCAN+rVV10's least direct gap, at the zone-boundary point k = (0, 0.5, 1), is weak: its Kane energy 2|p|²/m is 0.24 eV, as a mean over polarisations (0.10 across c and 0.52 along c). The first transition at that point whose mean Kane energy is 1 eV or more lies 0.33 eV higher.", "The polarisations' onsets lie close together: their spread, from where one reaches 1 per μm to where all do, is 0.06 eV.", "Up to 9 eV, the mean ε₂, smoothed by 0.1 eV, has peaks of 4.9 at 2.8 eV, 9.6 at 3.4 eV, 6.3 at 7.3 eV and 6.1 at 8.0 eV.", "The mean index rises by 0.5769 from 656 to 486 nm, for an Abbe number of 3.6, which doesn't count, since the crystal absorbs at or near those wavelengths.", "Sunlight (AM1.5G) offers 11.0 mA/cm² above the band gap of 2.18 eV, of which a film 500 nm thick on a mirror, with no reflection at its front, absorbs 10.1. With only the radiative loss of a perfect absorber with that gap, a film's efficiency would be 17.5%.", "Spin–orbit coupling, which is left out, narrows the least direct gap by 0.13 eV, and may move the onsets by as much. The absorption at 589 nm could then be much stronger."]}, "run_times": {"this_property": ["HSE06 single point with band energies (12 atoms, 4×4×4 k-mesh, bands at 1 k-point): 37 s on 16 vCPUs (AMD EPYC).", "r²SCAN+rVV10 single point with independent-particle optics (12 atoms, 4×4×4 k-mesh, 139 bands, k·p interpolation between the k-points): 44 s on 4 vCPUs (AMD EPYC).", "r²SCAN+rVV10 single point with independent-particle optics (12 atoms, 4×4×4 k-mesh, 1 k-point for the optics, 39 empty bands): 25 s on 4 vCPUs (AMD EPYC).", "Together these used 14 vCPU-minutes."]}}